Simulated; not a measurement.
{"formula": "Ca4IrGa3", "space_group": "Pmm2", "property": "optical response and colour of a metal", "method": {"name": "r²SCAN", "program": "dft", "known_error": "In our tests on 21 metals, its reflectance near 633 nm missed the measured one by 4 percentage points in the median, but by 19 to 28 in copper, TiN and AuAl₂, and in an earlier test by 38 in VN."}, "notes": ["The spectrum is that of independent particles, without local fields or spin–orbit coupling. The free electrons' damping isn't calculated, but taken as 0.1 eV. The transitions between bands are smeared by 0.1 eV, and their lifetimes, which would smooth peaks and dips, are left out.", "A reflectance is a flat surface's at normal incidence, and the colour is that of its mirror reflection in daylight. They and ε are means over polarisations. The film is free-standing and has that mean ε, and the sunlight is AM1.5G. The sphere is far smaller than the wavelength, and a value for a range is a mean over photon energy. The dip is the lowest clear local minimum from 390 to 750 nm, and its place is only rough.", "The lowest plasmon is taken as the first energy at which ε₁ rises through zero with an ε₂ under 2, or under 5 if that zero is sharp. The strongest peak of energy loss can lie far higher. Over 8 eV ε₁ often grazes zero, so the plasmon can be many eV wide, and another zero could have counted. Its energy hasn't been tested against measurement."], "values": {"unscreened_plasma_energy_of_free_electrons_eV": 3.43, "least_unscreened_plasma_energy_over_polarisations_eV": 2.24, "polarisation_of_plasmon_and_onset": "along a", "lowest_plasmon_eV": 11.3, "interband_onset_eV": null, "reflectance_percent": {"450 nm": 44, "550 nm": 53, "633 nm": 52, "650 nm": 52}, "permittivity_at_633_nm": {"ε1": -2.3, "ε2": 14}, "dip_in_reflectance": {"wavelength_nm": 450, "reflectance_percent": 44}, "interband_ε2": {"0.5 eV": 32, "0.75 eV": 35, "1 eV": 34, "1.25 eV": 21, "1.5 eV": 16, "2 eV": 14, "3 eV": 9.8, "5 eV": 4.4}, "plasmonic_quality_−ε1/ε2_at_633_nm": 0.16, "colour_CIELAB": {"L*": 77, "a*": -2, "b*": 7, "C*": 7}, "sunlight_absorbed_by_an_opaque_piece_percent": 44, "daylight_through_a_10_nm_film_percent": 35, "width_of_hyperbolic_range_eV": 0.0, "absorption_of_a_small_sphere_in_water_um2_per_um3": {"400 to 700 nm": 25, "700 to 1350 nm": 7.5}, "mean_interband_ε2_from_800_to_2500_nm": 27}, "structure": {"cell": {"a": 4.306, "b": 4.272, "c": 10.95}, "sites": [["Ca", "1a", 0, 0, 0], ["Ca", "1b", 0, 0.5, 0.2996], ["Ca", "1c", 0.5, 0, 0.5254], ["Ca", "1d", 0.5, 0.5, 0.7992], ["Ir", "1a", 0, 0, 0.7116], ["Ga", "1b", 0, 0.5, 0.6012], ["Ga", "1c", 0.5, 0, 0.222], ["Ga", "1d", 0.5, 0.5, 0.0899]], "relaxed_in": "r²SCAN", "starting_structure": "a calculated one from the Alexandria database"}, "ground_state": {"method": "r²SCAN", "program": "dft", "energy_above_hull_meV_per_atom": 37, "magnetic_order": "none"}, "notes_on_the_results": {"notes": ["The free electrons' plasma energy is 3.43 eV (4.1 along a, 3.7 along b and 2.2 along c). The plasmon is given for light polarised along a, where the crystal conducts best. That polarisation's ε₁ first rises through zero at 3.20 eV, but with an ε₂ of 5.1 that is too damped to count as a plasmon. The lowest zero that is sharp, or has little loss, is the plasmon at 11.30 eV.", "For light polarised along a, the ε₂ of the transitions between bands is already over 1 at 0.3 eV, the lowest energy that is looked at, so no onset is given. A clear window, in which it stays under 1 just above the plasmon, is looked for only where the plasmon lies under 5 eV.", "At 633 nm, by axis, ε is −0.65 + 12i along a, −7.7 + 14i along b and 1.5 + 16i along c. Depending on the polarisation, it reflects 46% along a, 61% along b and 48% along c, a contrast of 15 points.", "The absorption of a small sphere of it in water has no strong, clear peak between 0.5 and 5 eV, but rises to 85 μm² per μm³ by 5 eV. The sphere's plasmon needs ε₁ near −3.5 and a small ε₂.", "From 0.52 eV to 2.18 eV, ε₁ is negative for one polarisation and positive for another, and that is the widest of several such stretches. But to count as hyperbolic it has to be larger in size than ε₂ in both, and no such range is 0.05 eV wide. Within that stretch it comes nearest at 0.85 eV, where ε is −25 + 22i along a, 1.5 + 71i along b and 14 + 22i along c."]}, "run_times": {"this_property": ["r²SCAN single point with independent-particle optics (8 atoms, 294 k-points, 147-point k-mesh for the optics, 131 bands, k·p interpolation between the k-points): 1.8 min on 4 vCPUs (AMD EPYC)."]}}